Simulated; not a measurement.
{"material": "amorphous Si₅₇C₃₁N₁₂ at 2.736 g/cm³", "nominal_atomic_percent": {"C": 31.0, "N": 12.0, "Si": 57.0}, "how_its_cells_were_made": "Learned potentials (NEPs) cooled 6 melts of about 100 atoms (starting temperature 3800 to 4200 K) at 8.3 to 130 K/ps, at the stated density. Of several coolings of each, the amorphous one of lowest energy was annealed by the learned potential PET-MAD. The amorphous ones were 2 from NEP89 and 4 from the NEP fitted to PBEsol. VASP, in r²SCAN+rVV10 without spin, then relaxed each glass's atoms at 0 K. Springs hindered gas molecules from forming while it was hot. The density is an input. So fast a quench leaves far more dangling bonds than a real film has, and the composition may really crystallise or unmix.", "cell": "Number 3 of 6. One cell's values scatter about the glass's.", "atoms_in_the_cell": {"C": 31, "N": 12, "Si": 57}, "structure": {"method": "A learned potential's quench, last relaxed in r²SCAN+rVV10 by our DFT code.", "cubic_cell_side_angstrom": 10.913, "positions_angstrom": {"C": [[8.25, 6.8, 5.44], [6.58, 0.8, 7.11], [7.33, 4.2, 2.64], [1.35, 0.37, 10.44], [7.39, 6.0, 8.47], [10.61, 4.57, 1.85], [0.9, 6.86, 3.5], [9.09, 7.93, 10.63], [5.1, 10.01, 4.07], [10.43, 5.22, 9.69], [5.31, 6.94, 4.2], [6.5, 2.04, 4.22], [7.86, 9.92, 1.96], [5.84, 9.64, 9.4], [5.92, 8.48, 6.91], [9.53, 7.72, 5.41], [8.71, 7.06, 2.63], [10.71, 9.89, 3.37], [0.86, 1.67, 5.02], [9.86, 2.32, 0.08], [10.65, 7.17, 6.37], [8.09, 10.51, 4.7], [10.43, 5.87, 6.76], [8.18, 4.96, 0.17], [9.3, 1.81, 3.05], [5.71, 10.17, 10.65], [1.15, 1.59, 2.07], [2.59, 9.67, 1.96], [0.15, 10.36, 0.26], [2.25, 3.98, 3.67], [1.29, 7.37, 0.33]], "N": [[0.31, 3.2, 7.55], [3.9, 1.22, 0.82], [0.06, 8.96, 8.73], [10.63, 10.11, 6.28], [8.49, 9.57, 7.49], [2.24, 9.97, 4.88], [9.07, 2.02, 6.06], [6.64, 1.63, 1.3], [10.01, 0.8, 8.55], [10.19, 4.25, 4.6], [8.71, 3.29, 8.58], [3.47, 1.17, 3.61]], "Si": [[3.9, 4.87, 9.37], [2.75, 4.56, 5.45], [8.09, 8.12, 1.2], [0.4, 4.9, 8.09], [2.43, 6.11, 8.0], [5.2, 2.45, 0.58], [0.87, 10.58, 1.93], [9.12, 10.82, 3.14], [9.28, 3.77, 10.16], [1.62, 2.54, 6.6], [2.14, 7.74, 2.04], [0.66, 10.67, 4.95], [2.66, 8.66, 5.94], [0.55, 4.93, 3.42], [3.06, 1.15, 8.06], [6.52, 4.66, 0.98], [4.77, 1.22, 6.6], [4.87, 8.24, 8.56], [6.84, 9.96, 7.78], [6.86, 9.58, 3.62], [5.93, 6.95, 0.85], [4.93, 8.52, 5.3], [5.77, 6.32, 9.5], [6.93, 0.04, 0.84], [4.97, 0.99, 4.42], [9.74, 2.27, 7.67], [7.55, 2.36, 2.68], [7.26, 7.28, 3.9], [6.2, 2.59, 7.65], [10.05, 10.16, 7.91], [2.52, 7.82, 9.72], [0.63, 5.47, 0.3], [9.05, 9.45, 5.85], [9.08, 5.1, 5.74], [10.23, 7.88, 3.59], [8.83, 5.24, 1.95], [5.97, 3.87, 3.92], [1.02, 8.18, 7.51], [4.27, 6.69, 2.53], [3.87, 10.4, 0.5], [10.48, 2.58, 1.72], [7.58, 1.17, 5.57], [1.63, 6.68, 5.26], [5.18, 5.47, 5.44], [10.52, 0.93, 10.19], [2.23, 1.75, 0.55], [8.8, 6.29, 9.88], [3.72, 4.38, 2.5], [4.57, 2.65, 9.21], [2.61, 4.15, 0.31], [7.73, 4.32, 7.59], [10.07, 2.48, 4.69], [3.31, 10.32, 3.53], [2.54, 10.23, 9.5], [2.02, 2.13, 3.6], [6.92, 6.86, 6.84], [10.75, 8.64, 10.49]]}}, "density": {"method": "It's an input.", "g_per_cm3": 2.74}, "pressure": {"method": "The static pressure at that density, in r²SCAN+rVV10 by our DFT code.", "known_error": "It was within 1.5 GPa of VASP's in 19 films. It depends on the quench, and isn't a prediction of a deposited film's stress.", "gpa": -3.9}, "thermal_conductivity": {"method": "Calculated by the harmonic theory of Allen and Feldman, in r²SCAN+rVV10 without spin, by our plane-wave PAW DFT code. That relaxed the cell's atoms again at its volume, to 0.003 eV/Å, and found its force constants by perturbation theory, at 500 eV and the k-point (¼, ¼, ¼). They were interpolated to 4×4×4 wavevectors, with the long-ranged forces of the Born charges. A mode's diffusivity sums its couplings to the others by the heat flux, and we gave that sum's delta function a Gaussian's standard deviation of 1.5 meV, which is four spacings of the lower half of the modes. The modes have Bose–Einstein statistics, and the structure is frozen at every temperature. Anharmonicity, the long free paths of sound waves, any electrons' heat and a film's interfaces are left out.", "known_error": "It failed its check, and can read far too low. For 17 films of silicon nitride, silicon and carbon at room temperature, it gave a median 0.7 of the measured value, and 0.4 to 1.0 for eight in ten. It told them apart no better than one constant does. Hydrogenated silicon came out at a third of the measured value, and a bulk diamond-like carbon at under a tenth. Three carbon films read 0.8 to 1.5 at room temperature, and 0.4 to 0.9 at 100 K.", "cautions": ["Some of these results are doubtful; see the notes after them."], "at_300_k_w_per_m_k": 1.1, "along_x_y_and_z_at_300_k_w_per_m_k": [1.05, 1.14, 1.11], "by_temperature_w_per_m_k": {"100 K": 0.473, "150 K": 0.729, "200 K": 0.903, "250 K": 1.02, "300 K": 1.1, "400 K": 1.2, "500 K": 1.25, "600 K": 1.29}, "notes_on_the_results": {"cautions": ["In this cell, halving or doubling the Gaussian changes the value at 100 K by 19%."]}}, "dielectric_response": {"method": "Perturbation theory in r²SCAN+rVV10 by our DFT code, on a shifted 2×2×2 mesh, with the ions' part from the harmonic modes at Γ. One soft mode can dominate that part in a cell.", "known_error": "These weren't checked against measurements, and defect levels in a quenched cell's gap can inflate them. In 16 cells the electronic constant was a median 7% above that of a method in VASP, and the static one 11%.", "electronic_dielectric_constant": 10.7, "static_dielectric_constant": 15.1, "mean_born_charges_e": {"C": -2.64, "N": -3.21, "Si": 2.11}}, "run_times": ["r²SCAN+rVV10 relaxation, perturbation theory with a field and Allen–Feldman sums in our DFT code (100 atoms): 726 s on 16 vCPUs (AMD EPYC)."]}